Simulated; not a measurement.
{"formula": "Mn2Pt6B", "space_group": "Fm-3m", "property": "Bader charges", "method": {"name": "r²SCAN, with Bader's analysis of the density", "program": "our DFT code", "known_error": "In our tests on over 100 crystals, our DFT code's and VASP's mean charges of an element differed by 0.01 e in the median, and by about 0.3 e at most, in perchlorates, where our DFT code's match a calculation with all the electrons."}, "notes": ["A Bader charge is not an oxidation state: in a salt it's usually smaller, and in an alloy it also counts how the atoms share the space.", "Our own script averages the atoms' charges, and gives any maximum of the density on a bond between two like atoms of a non-metal or metalloid to those atoms.", "Electrons between the atoms, as in an electride, count as an atom's unless the density has a maximum there.", "The values leave out spin–orbit coupling.", "The remaining notes are on the crystal's structure and ground state.", "r²SCAN can give a metal moments that are too large, or that the real one lacks, and can choose the wrong order."], "caution": "The crystal's structure or ground state is in some doubt; see the notes after the results.", "values": {"mean_charges_e": {"Mn": 1.14, "Pt": -0.47, "B": 0.53}, "mean_basin_volumes_Å3": {"Mn": 10.5, "Pt": 17.6, "B": 4.7}}, "structure": {"cell": {"a": 8.064}, "sites": [["Mn", "8c", 0.25, 0.25, 0.25], ["Pt", "24e", 0.2574, 0, 0], ["B", "4a", 0, 0, 0]], "relaxed_in": "r²SCAN", "starting_structure": "a calculated one from the Alexandria database"}, "ground_state": {"method": "r²SCAN", "program": "our DFT code", "energy_above_hull_meV_per_atom": 0, "magnetic_order": "ferromagnetic", "kind_of_order_is_decided_in_this_method": false}, "notes_on_the_results": {"notes": ["The remaining notes are on the crystal's structure and ground state.", "The magnetic order is undecided, since the lowest states are too close to rank with confidence."]}, "run_times": {"this_property": ["Our DFT code, r²SCAN single point with Bader charges (9 atoms, 864 k-points, spin-polarised): 51 s on 4 vCPUs (AMD EPYC)."]}}